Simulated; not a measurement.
{"formula": "BaPd2P3", "space_group": "P2_1/c", "property": "electric field gradients and quadrupole couplings", "method": {"name": "r²SCAN", "program": "dft", "known_error": "In our tests on 74 crystals, 83 quadrupole couplings of various elements lay typically 10% from the measured ones, and within 25% four times in five, though small ones can be far off."}, "notes": ["The gradients are for atoms at rest. Vzz is the tensor's principal value of largest size. A coupling is the size of eQVzz/h, for the isotope's tabulated quadrupole moment Q (Stone, IAEA, INDC(NDS)-0833, 2021). A site's number counts its element's sites in the structure's order."], "caution": "Some of these results are doubtful; see the notes after them.", "structure": {"cell": {"a": 8.591, "b": 5.792, "c": 11.474, "beta": 107.83}, "sites": [["Ba", "4e", 0.2414, 0.0655, 0.3521], ["Pd", "2a", 0, 0, 0], ["Pd", "2b", 0.5, 0, 0], ["Pd", "4e", 0.3358, 0.5265, 0.1643], ["P", "4e", 0.07, 0.1157, 0.5725], ["P", "4e", 0.2757, 0.6054, 0.5789], ["P", "4e", 0.4501, 0.1636, 0.1724]], "relaxed_in": "r²SCAN", "starting_structure": "a calculated one from the Open Quantum Materials Database"}, "values": {"sites": {"Ba": {"Vzz_1e21_V_per_m2": -13.7, "asymmetry": 0.2, "Vzz_axis": "towards a neighbouring P", "isotope": "137Ba", "quadrupole_coupling_size_MHz": 78.5, "highest_NQR_line_MHz": 39.5}, "Pd1": {"Vzz_1e21_V_per_m2": null}, "Pd2": {"Vzz_1e21_V_per_m2": null}, "Pd3": {"Vzz_1e21_V_per_m2": null}, "P1": {"Vzz_1e21_V_per_m2": 5.45, "asymmetry": 0.66}, "P2": {"Vzz_1e21_V_per_m2": 3.35, "asymmetry": 0.83}, "P3": {"Vzz_1e21_V_per_m2": 4.36, "asymmetry": 0.32}}}, "ground_state": {"method": "r²SCAN", "program": "dft", "energy_above_hull_meV_per_atom": 0, "magnetic_order": "none"}, "notes_on_the_results": {"notes": ["In 10²¹ V/m², Vzz comes out as +8.45 (asymmetry 0.42) at Pd1, +11.6 (asymmetry 0.48) at Pd2 and +8.97 (asymmetry 0.15) at Pd3. That isn't given as a value, since it's what is left of large parts that cancel, on which our codes have disagreed.", "Where the asymmetry is near 1, Vzz's sign and axis say little.", "The remaining notes are on the crystal's structure and ground state.", "In r²SCAN, a gap as narrow as this crystal's is often half the real one, or less."]}, "run_times": {"this_property": ["r²SCAN single point with electric field gradients (24 atoms, 168 k-points): 33 s on 16 vCPUs (AMD EPYC)."]}}